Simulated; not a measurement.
{"formula": "Cu2Sb", "space_group": "P4/nmm", "property": "relaxed structure and ground state", "method": {"name": "B3LYP", "program": "dft", "in_general": "The crystal is relaxed with density functional theory in a plane-wave PAW code, using B3LYP, a hybrid functional that was fitted to molecules, with a fifth of exact exchange, with spin. DFT starts from a learned potential's guess (PET-MAD or PET-OMat) where that lies near the starting structure, and from the starting structure too where the guess goes far. A few collinear magnetic orders are tried wherever a moment survives, and the relaxation keeps the starting symmetry unless such an order lowers it. All this is at 0 K, for perfectly ordered crystals, without zero-point energy, spin–orbit coupling, a Hubbard U or long-range dispersion forces. Here r²SCAN relaxes each crystal first and searches its magnetic orders. B3LYP then relaxes it again on a coarser k-mesh, and its energy is corrected to the usual mesh by the change that r²SCAN shows between the two. In HSE06, where we tested it, that leaves an error of about 2 meV per atom in an insulator, and up to 20 in a metal. Where both functionals give a crystal no moments and a gap of over 0.15 eV, and r²SCAN shows that the coarser mesh displaces its structure, that is corrected in the same way."}, "notes": ["B3LYP began from r²SCAN's result, and ran on a coarser k-mesh. Its energy is corrected to the usual mesh by the change that r²SCAN shows between the two, which in a metal leaves it uncertain by 5 to 20 meV per atom."], "values": {"volume_Å3_per_atom": 17.53, "density_g_per_cm3": 7.86, "band_gap_eV": 0.0, "magnetic_order": "none"}, "structure": {"origin_choice": 2, "cell": {"a": 4.107, "c": 6.237}, "sites": [["Cu", "2a", 0.75, 0.25, 0], ["Cu", "2c", 0.25, 0.25, 0.2732], ["Sb", "2c", 0.25, 0.25, 0.7077]], "relaxed_in": "B3LYP", "starting_structure": "a measured one from the Crystallography Open Database", "before_relaxation": {"space_group": "P4/nmm", "origin_choice": 2, "cell": {"a": 4.001, "c": 6.104}, "sites": [["Cu", "2a", 0.75, 0.25, 0], ["Cu", "2c", 0.25, 0.25, 0.27], ["Sb", "2c", 0.25, 0.25, 0.7]]}}, "measured": ["Measured at an unlisted temperature: a = 4.001 Å and c = 6.104 Å (Zeitschrift für Kristallographie 171, 23, 1985; COD 9008317). The relaxed volume is 7.7% larger. In the measured cell, the relaxed fractional coordinates put every atom within 0.05 Å of its measured place."], "notes_on_the_results": {"notes": ["Relaxed Cu₂Sb: space group P4/nmm, 6 atoms in the primitive cell, 17.53 Å³ per atom, 7.86 g/cm³", "Neighbours: Cu1 has 8 Cu (4 at 2.67 and 4 at 2.90 Å) and 4 Sb at 2.75 Å [cuboctahedron]. Cu2 has 4 Cu at 2.67 Å and 5 Sb (1 at 2.71 and 4 at 2.91 Å). Sb has 9 Cu (1 at 2.71, 4 at 2.75 and 4 at 2.91 Å). The shortest Sb–Sb distance is 3.89 Å.", "Elemental Sb couldn't be calculated in B3LYP, so there is no formation energy.", "Magnetism: no moments. No lower state with moments came from a search in r²SCAN.", "r²SCAN had relaxed the crystal to 16.14 Å³ per atom.", "Band gap (B3LYP): none, so it is a metal."]}, "run_times": {"this_calculation": ["r²SCAN single point, 7 runs (6 atoms): from 4 s (128 k-points) to 15 s (384 k-points, spin-polarised, light settings) on 4 vCPUs (AMD EPYC), summing to 64 s.", "r²SCAN relaxation (6 atoms, 384 k-points, 4 steps): 16 s on 4 vCPUs (AMD EPYC).", "B3LYP relaxation (6 atoms, 128 k-points, 6 steps): 1.9 min on 16 vCPUs (AMD EPYC).", "Together these used 35 vCPU-minutes."]}}